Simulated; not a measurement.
{"formula": "Cs2TeI6", "space_group": "Fm-3m", "property": "an insulator's optical gap, which is its quasiparticle gap less the exciton's binding", "method": {"name": "G₀W₀ with the Bethe–Salpeter equation, starting from the crystal as relaxed in r²SCAN+rVV10", "program": "dft", "as_run": ["Optical gap by G₀W₀ and the Bethe–Salpeter equation, in the DFT code, from r²SCAN's states on its structure from r²SCAN+rVV10. Spin–orbit coupling, phonons and the ions' screening are left out."], "by_quantity": ["optical gap: G₀W₀ and the Bethe–Salpeter equation, for the lowest exciton, which may be dark or indirect; estimated for the indirect exciton, with the direct one at 2.47 eV"], "in_general": "The lowest singlet exciton's binding energy is taken off G₀W₀'s gap from r²SCAN, which copper can make 1 eV too low. Spin–orbit coupling, phonons and the ions' screening are left out. The result missed 45 measured optical gaps above 3 eV by 0.4 eV on average, against HSE06's 0.8. It was 0.3 eV too high in d⁰ and f⁰ oxides under 5 eV, probably partly because our basis is incomplete, and averaged 0.3 too low above 5 eV. The DFT code calculates the quasiparticle levels and solves the equation. Our own scripts extrapolate both in k-points and basis, subtract the binding from the gap, and use the Wannier–Mott formula for an exciton that is too wide.", "caveats": ["No parameter was fitted to measurement, but r²SCAN is G₀W₀'s usual start here because it came nearest to measured gaps in tests, which may have included this crystal."]}, "notes": ["Optical gap by G₀W₀ and the Bethe–Salpeter equation, in the DFT code, from r²SCAN's states on its structure from r²SCAN+rVV10. Spin–orbit coupling, phonons and the ions' screening are left out."], "structure": {"cell": {"a": 11.683}, "sites": [["Cs", "8c", 0.25, 0.25, 0.25], ["Te", "4a", 0, 0, 0], ["I", "24e", 0.252, 0, 0]], "relaxed_in": "r²SCAN+rVV10", "starting_structure": "a calculated one from the Materials Project"}, "values": {"optical_gap_by_G₀W₀_and_the_Bethe–Salpeter_equation_in_eV": "1.95 (estimated for the indirect exciton, with the direct one at 2.47 eV)", "energy_of_the_lowest_direct_exciton_by_G₀W₀_and_the_Bethe–Salpeter_equation_in_eV": 2.47, "excess_of_the_least_direct_gap_over_the_band_gap_by_G₀W₀_before_the_exciton_in_eV": 0.52, "binding_energy_of_the_exciton_that_the_optical_gap_counts_in_eV": 0.27, "band_gap_by_G₀W₀_before_the_exciton_in_eV": 2.22, "is_found_to_have_a_dark_or_weak_lowest_exciton_with_no_bright_line_within_0.4_eV_(counted_as_no_if_its_brightness_isn't_calculated)": false}, "notes_on_the_results": {"notes": ["Band gap by G₀W₀: 2.22 eV, indirect, from W to L. The least direct gap is 2.74 eV, at L. In r²SCAN+rVV10 the valence-band top lies elsewhere, at Γ. G₀W₀ puts the band there 0.27 eV below its own top.", "On r²SCAN's bands, all moved by one shift, the equation binds the lowest singlet exciton by 0.32 eV below the least direct gap, with an electronic permittivity of 4.70 in the random-phase approximation, after numerical corrections to the 0.31 and 0.31 eV that meshes of 128 and 216 k-points give. On G₀W₀'s own levels, by a run on a coarse mesh, that becomes 0.27 eV.", "The lowest singlet (3 states alike) is dark, with an oscillator strength under 0.0001 per nm³. It sets the optical gap all the same, since it can still absorb a little, by itself or with a phonon. The first bright line lies about 21 meV above it.", "Optical gap: 1.95 eV, with a numerical error of about 0.12 eV. That is an estimate of the indirect exciton's energy. Only the direct exciton is calculated, which lies at 2.47 eV, and the indirect one is taken to be bound as strongly. Light makes an indirect exciton only with a phonon, so absorption begins weakly.", "Spin–orbit coupling narrows r²SCAN's gap by 0.22 eV, which isn't included."], "on_the_method": {"caveats": ["Optical gap: 1.95 eV, with a numerical error of about 0.12 eV. That is an estimate of the indirect exciton's energy."], "uncertainty_of_the_calculation": {"optical gap": "0.12 eV"}}}, "run_times": {"this_calculation": ["G₀W₀@r²SCAN quasiparticle energies with their ground state, 4 runs (9 atoms): from 24 s (1 k-point, 973 bands, 100 eV screening cutoff) to 81 s (1 k-point, 1,987 bands, 165 eV screening cutoff) on 4 vCPUs (Intel Xeon), summing to 3.4 min.", "G₀W₀@r²SCAN quasiparticle energies with their ground state, 2 runs (9 atoms): 25 s (3×3×3 k-mesh, 973 bands, 100 eV screening cutoff) and 50 s (1 k-point, 3,863 bands, 260 eV screening cutoff) on 16 vCPUs.", "r²SCAN+rVV10 single point with band energies (9 atoms, 3×3×3 k-mesh, bands at 4 k-points): 7 s on 4 vCPUs (Intel Xeon).", "r²SCAN single point, 2 runs (9 atoms): 7 s (3×3×3 k-mesh) and 9 s (5×5×5 k-mesh) on 4 vCPUs (Intel Xeon).", "r²SCAN single point with band energies, 6 runs (9 atoms): from 8 s (5×5×5 k-mesh, bands at 1 k-point) to 20 s (5×5×5 k-mesh, bands at 53 k-points) on 4 vCPUs (Intel Xeon), summing to 68 s.", "r²SCAN DFPT permittivity and Born charges with their ground state (9 atoms, 4×4×4 k-mesh, 6×6×6 k-mesh for the field's response in a reduced basis): 2.6 min on 16 vCPUs (Intel Xeon).", "BSE@r²SCAN singlet and triplet excitons with their ground state and RPA screening, 5 runs (9 atoms): from 25 s (32 k-points, 12 valence and 3 conduction bands, 320 empty bands in the screening, 50 eV screening cutoff) to 9.5 min (6×6×6 k-mesh, 12 valence and 3 conduction bands, 320 empty bands in the screening, 50 eV screening cutoff) on 16 vCPUs, summing to 17 min.", "BSE@G₀W₀@r²SCAN singlet exciton with its quasiparticle energies and ground state (9 atoms, 32 k-points, 12 valence and 3 conduction bands, 905 empty bands in the screening, 100 eV screening cutoff): 6.3 min on 16 vCPUs (AMD EPYC).", "r²SCAN+SOC single point with band energies (9 atoms, 3×3×3 k-mesh, with a search for the band edges over many further k-points): 29 s on 16 vCPUs (Intel Xeon).", "Together these used 7.7 vCPU-hours."]}}